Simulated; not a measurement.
{"formula": "Tl3AsSe3", "space_group": "R3m", "property": "Raman spectrum", "method": {"name": "harmonic modes at Γ, from force constants by displacements in r²SCAN+rVV10, and Born charges and Raman tensors by perturbation theory in r²SCAN, with Placzek's formula for a powder's areas at 532 nm and 300 K, off resonance", "program": "The DFT code, with our own scripts for the modes, their symmetries and their areas", "known_error": "In our tests on 40 insulators, half of 110 measured Raman lines were met within 1.4%, and nine in ten within 7%; the line of largest area was the one that is measured strongest in 8 of 10 crystals (whose spectra we took from memory), and no efficiency was set against a measured one."}, "notes": ["Strongest means of largest area. Widths aren't calculated, and a narrow line may stand taller.", "Only a few kinds of bond are examined in naming a mode's motion, so it may also stretch others.", "Polar modes are given at their transverse frequencies, with only the Raman area that is scattered within about 15 cm⁻¹ of those. Their longitudinal and oblique waves scatter at other frequencies, and are left out of the lines, the total and the shares.", "The vibrations are calculated without spin–orbit coupling, which can shift them with such heavy atoms.", "Stability away from Γ wasn't calculated.", "The remaining notes are on the crystal's structure and ground state.", "Without spin–orbit coupling, a narrow gap in r²SCAN+rVV10 of a compound of Sb, Te, Hg or Tl can be too wide as well as too narrow."], "caution": "Some of these results are doubtful; see the notes after them.", "values": {"lines_allowed_by_symmetry": 10, "strongest_line_cm-1": 244, "strongest_line_percent_of_area": 29, "strongest_line_efficiency_1e-9_per_cm_per_sr": 8000, "total_efficiency_1e-9_per_cm_per_sr": 27000, "lines": [{"frequency_cm-1": 17, "symmetry": "E", "area_percent_of_strongest": null, "kinetic_energy_and_motion": "Tl 59%, Se 41%"}, {"frequency_cm-1": 41, "symmetry": "E", "area_percent_of_strongest": null, "kinetic_energy_and_motion": "Tl 87%"}, {"frequency_cm-1": 45, "symmetry": "A1", "area_percent_of_strongest": null, "kinetic_energy_and_motion": "Tl 85%"}, {"frequency_cm-1": 57, "symmetry": "E", "area_percent_of_strongest": 38, "kinetic_energy_and_motion": "Tl 42%, Se 37%, As 21%"}, {"frequency_cm-1": 74, "symmetry": "A1", "area_percent_of_strongest": 23, "kinetic_energy_and_motion": "Tl 48%, Se 35%, As 17%"}, {"frequency_cm-1": 75, "symmetry": "E", "area_percent_of_strongest": 90, "kinetic_energy_and_motion": "Se 55%, Tl 44%"}, {"frequency_cm-1": 123, "symmetry": "E", "area_percent_of_strongest": 16, "kinetic_energy_and_motion": "Se 89%; bends AsSe₃ groups"}, {"frequency_cm-1": 140, "symmetry": "A1", "area_percent_of_strongest": 36, "kinetic_energy_and_motion": "Se 78%, As 22%; bends AsSe₃ groups"}, {"frequency_cm-1": 235, "symmetry": "E", "area_percent_of_strongest": 38, "kinetic_energy_and_motion": "As 56%, Se 44%; stretches As–Se antisymmetrically"}, {"frequency_cm-1": 244, "symmetry": "A1", "area_percent_of_strongest": 100, "kinetic_energy_and_motion": "Se 52%, As 48%; stretches As–Se symmetrically"}], "optical_modes_by_where_symmetry_allows_them": {"Raman and infrared": "4A1 + 6E", "neither Raman nor infrared": "2A2"}, "mean_electronic_permittivity": 10.55}, "structure": {"cell": {"a": 9.901, "c": 7.114}, "sites": [["Tl", "9b", 0.1287, 0.8713, 0], ["As", "3a", 0, 0, 0.5905], ["Se", "9b", 0.1257, 0.8743, 0.4427]], "relaxed_in": "r²SCAN+rVV10", "starting_structure": "a calculated one from the Materials Project"}, "ground_state": {"method": "r²SCAN+rVV10", "program": "dft", "energy_above_hull_meV_per_atom": 0, "magnetic_order": "none"}, "notes_on_the_results": {"notes": ["Its lines under 50 cm⁻¹ aren't counted among the strongest, in the shares or in the efficiencies. They lie close to the laser's own line, and their areas go nearly as the inverse square of an unsure frequency. As calculated, and in percent of the strongest line above 50 cm⁻¹, those areas are 459 at 17, 8 at 41 and 28 at 45 cm⁻¹.", "The line at 75 cm⁻¹ is 90% as strong as the strongest, so a small error could make them change places.", "In the vibration at 244 cm⁻¹, with the largest move of an atom taken as 0.1 Å, the first-order changes of length include +0.10 Å for As–Se (2.40 Å long).", "With a least direct gap of only 0.74 eV in r²SCAN+rVV10, the Raman strengths are rough, and in our test a gap of 1.2 eV gave ZnO the wrong strongest line. They grow fast as a gap narrows, so any error in the gap shows in them, and a laser of 2.33 eV that is near the real gap, or above it, gives other strengths, by resonance.", "The lowest frequency is too near zero to tell whether the crystal would distort, since for such a vibration a real one under 20 cm⁻¹ can't be told from an imaginary one."]}, "run_times": {"this_property": ["r²SCAN+rVV10 finite-difference Γ-point phonons with their ground state (7 atoms, 6×6×6 k-mesh): 55 s on 16 vCPUs (AMD EPYC).", "r²SCAN DFPT permittivity and Born charges with their ground state (7 atoms, 6×6×6 k-mesh, further k-points of its own for the field's response): 30 s on 16 vCPUs (AMD EPYC).", "r²SCAN DFPT Raman tensors and χ⁽²⁾ with their ground state (7 atoms, 4×4×4 k-mesh, 9×9×9 k-mesh for the density and further k-points of its own for the field's response): 3.6 min on 16 vCPUs (AMD EPYC).", "Together these used 80 vCPU-minutes."]}}